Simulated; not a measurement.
{"formula": "Rb3InBi2", "space_group": "Ibam", "property": "Bader charges", "method": {"name": "r²SCAN+rVV10, with Bader's analysis of the density", "program": "our DFT code", "known_error": "In our tests on over 100 crystals, our DFT code's and VASP's mean charges of an element differed by 0.01 e in the median, and by about 0.3 e at most, in perchlorates, where our DFT code's match a calculation with all the electrons."}, "notes": ["A Bader charge is not an oxidation state: in a salt it's usually smaller, and in an alloy it also counts how the atoms share the space.", "Our own script averages the atoms' charges, and gives any maximum of the density on a bond between two like atoms of a non-metal or metalloid to those atoms.", "The values leave out spin–orbit coupling.", "The remaining notes are on the crystal's structure and ground state.", "The ground state's two gaps alone don't show whether spin–orbit coupling has inverted the bands.", "Without spin–orbit coupling, the gap in r²SCAN+rVV10 of a compound of Pb, Bi or Po can be far wider than the real one, as it is in PbTe and Bi₂Te₃.", "With spin–orbit coupling a gap in r²SCAN+rVV10 is usually too narrow, unless the bands are inverted, so it needn't be nearer the real one than the gap without."], "structure": {"cell": {"a": 8.781, "b": 15.905, "c": 7.687}, "sites": [["Rb", "4a", 0, 0, 0.25], ["Rb", "8j", 0.2049, 0.3278, 0], ["In", "4b", 0.5, 0, 0.25], ["Bi", "8j", 0.191, 0.5994, 0]], "relaxed_in": "r²SCAN+rVV10", "starting_structure": "a calculated one from the Alexandria database"}, "values": {"mean_charges_e": {"Rb": 0.72, "In": 0.28, "Bi": -1.22}, "mean_basin_volumes_Å3": {"Rb": 34.8, "In": 27.9, "Bi": 64.8}}, "ground_state": {"method": "r²SCAN+rVV10", "program": "our DFT code", "energy_above_hull_meV_per_atom": 0, "magnetic_order": "none"}, "notes_on_the_results": {"notes": ["The basins leave out 2% of the cell, where the density is under 0.001 electrons per bohr³."]}, "run_times": {"this_property": ["Our DFT code, r²SCAN+rVV10 single point with Bader charges (12 atoms, 75 k-points): 27 s on 4 vCPUs (AMD EPYC)."]}}